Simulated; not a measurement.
{"what": "The passage of one Pt atom through graphene with a six-atom hole (one ring) whose 6 rim atoms are replaced by N.", "series": ["Metals through graphene with a six-atom hole (one ring) whose 6 rim atoms are replaced by N (the metal changes)", "Pt through openings in graphene (the opening changes)"], "method": "Plane-wave PAW DFT in our DFT code, with a smooth cutoff about 570 eV, Gaussian smearing of 0.05 eV, a dipole correction and a search for lower electronic states at each minimum and top. Structures, and every value that names no other method, are from r²SCAN+rVV10 on a shifted 2×2 k-mesh, at its own lattice constant. The values of HSE06+rVV10, rev-vdW-DF2, RPBE are single points at those structures, and not their own minima or saddles. HSE06's rVV10 has our DFT code's own fitted damping. RPBE has no dispersion. Each value under energies includes the change that r²SCAN+rVV10 gave on a shifted 4×4 k-mesh. The periodic cell is neutral, with one guest, and the sheet free-standing, with no substrate, metal film or field. Energies are static, with no zero-point or thermal terms, and with collinear spin and no spin–orbit coupling.", "search": "The learned potential PET-MAD-S 1.6 proposed the structures: it dropped the atom on up to ten spots of each face (or of one, where they're alike) and put it at 16 random places in the sheet, all within 3.4 Å of the defect's middle. The minima and tops given here were then relaxed in r²SCAN+rVV10, with every atom free and the cell fixed, the tops by a climbing elastic band. The atom was also dropped into the widest channel in r²SCAN+rVV10 itself. The path is the lowest over all those hops, which may be joined through copies by symmetry. Hops that looked far lower than the highest weren't climbed. No path was tried on which the atom stays behind in place of one of the sheet's, so a lower route may exist. The landings and the path were chosen on the coarser k-mesh. In choosing the deepest minimum, one more within 0.15 eV of the lowest was also compared on the finer one.", "lab_check": "The barriers are unchecked, as we found no measured one for a metal's passage through a known opening. Against related measurements, mostly on supported sheets or bulk crystals, r²SCAN+rVV10 missed two of our marks. Taking a top under the free atom's energy plus 0.3 eV as passable, it gave 4 of 5 reported outcomes (3 of them inferred with DFT's help), but not the only one that was blocked, Au at bilayer silica. For K on graphene it gave a binding 46% (0.46 eV) stronger, and a height just over 7% lower, than those on graphite, against marks of 25% and 7%. It met our marks on 6 bond lengths in graphene's holes (1.2% off on average; 4 are EXAFS fits of N-doped carbon powders) and on adatoms' sites and magnetism (5 of 6 right, but not Co's site).", "known_errors": "The search can miss a lower path or minimum. A second one, with other random starts and twice the effort, moved 5 of 58 random cases' barriers by over 0.1 eV: one down by 0.4 eV (53%), and four up by 8 to 14%. Another learned potential led DFT to a barrier over 0.1 eV lower in 2 of 27 (by 4 to 5%), and to such a deeper minimum in 1 of 28 (by 7% of its binding). Cells about twice as large moved 10 barriers by 0.05 eV on average (1.5% of their mean, but 45% of the smallest), and their binding energies by up to 7%, though the cases that depend most on the k-mesh weren't among them. In 4 cases VASP, on the same structures, differed by up to 0.02 eV in the barrier (at most 8%) and up to 0.13 eV in the binding energy (29% of that one).", "definitions": "A minimum counts if the guest has pulled none of the sheet's atoms from its place and lies within 4.2 Å of the defect's axis, or else only where no other was found. A landing is the lowest such one that an atom dropped from that side relaxed into, which can lie within the sheet, or at which the proposed paths stopped at over 0.5 Å from the middle on that side, if the way from there has the same top. A barrier is the path's top over that landing, so it leaves out the energy to get away again afterwards. The binding energy is the free atom's and the empty sheet's, less that of the deepest minimum that counts, which needn't lie on the path. A height is over the sheet's middle plane, as that lies about the atom. The solid metal is fcc Pt.", "empty_sheet": {"cell": "C60N6", "unstrained_lattice_constant_A": 2.455, "faces_are_alike": true, "widest_straight_channel_radius_to_the_nuclei_A": 2.84, "buckling_A": 0.01, "cell_moment_muB": {"r²SCAN+rVV10": 0.0, "HSE06+rVV10": 0.0, "rev-vdW-DF2": 0.0, "RPBE": 0.0}, "work_function_of_the_upper_face_eV": 4.77, "about": "This is the lowest form that was found from starts near the plain cut. One whose atoms have hopped to other sites could be lower.", "largest_move_as_the_opening_relaxed_A": 0.07}, "free_atom_moment_muB": {"r²SCAN+rVV10": 2.0, "HSE06+rVV10": 2.0, "rev-vdW-DF2": 2.0, "RPBE": 2.0}, "outcome": "From above the atom relaxes as far as it does from below, so no barrier was found on the way in. What holds it back is the depth of its minimum. In r²SCAN+rVV10 the opening holds the atom 2.4 eV more tightly than the perfect sheet does, so getting away costs more than passing.", "energies": {"barrier_from_above_eV": {"r²SCAN+rVV10": 0.0}, "binding_energy_eV": {"r²SCAN+rVV10": 4.19, "HSE06+rVV10": 3.81, "rev-vdW-DF2": 4.13, "RPBE": 3.21}, "deepest_minimum_over_the_solid_metal_eV": {"r²SCAN+rVV10": 1.92}, "deepest_minimum_over_an_adatom_on_the_perfect_sheet_eV": {"r²SCAN+rVV10": -2.44, "HSE06+rVV10": -2.21, "rev-vdW-DF2": -2.28, "RPBE": -2.12}}, "agreement": {"binding_energy": "The 4 functionals span 0.98 eV (23% of r²SCAN+rVV10's value), and agree on the sign."}, "landing_from_above": {"height_A": -0.0, "nearest_neighbours_A": {"N": [2.1, 2.1]}, "guest_hirshfeld_moment_muB": 0.8, "guest_bader_charge_e": 0.53, "largest_move_of_a_sheet_atom_A": 0.04, "cell_moment_muB": {"r²SCAN+rVV10": 1.04, "HSE06+rVV10": 1.0, "rev-vdW-DF2": 0.91, "RPBE": 0.93}, "about_the_moments": "On the finer k-mesh r²SCAN+rVV10 gives the cell 1.31 μB, so these moments, and the splitting of any levels, come partly from the coarser one.", "work_function_of_the_upper_face_eV": 4.12}, "structures": {"about": "Cartesian positions in Å, from r²SCAN+rVV10, of the guest and of 24 of the sheet's atoms about its way.", "cell": [[14.728, 0.0, 0.0], [-7.364, 12.755, 0.0], [0.0, 0.0, 14.0]], "empty": ["C -1.16 3.50 0.00", "N 0.00 2.84 0.00", "C -1.22 4.94 0.00", "C 2.45 -2.76 0.00", "N 2.46 -1.42 0.00", "N 2.46 1.42 -0.01", "C 3.62 0.74 -0.01", "C 1.16 3.50 -0.01", "C 2.45 2.76 -0.01", "C 1.22 4.94 0.00", "C 3.62 -0.74 -0.01", "C 4.89 -1.41 -0.01", "C 4.89 1.41 -0.01", "C 3.67 3.53 -0.01", "C -3.62 0.74 0.01", "C -2.45 -2.76 0.01", "C -1.16 -3.50 0.01", "C -3.62 -0.74 0.01", "N -2.46 -1.42 0.01", "N -2.46 1.42 0.00", "C -3.66 3.53 0.00", "C -2.45 2.76 0.00", "N 0.00 -2.84 0.00", "C 1.16 -3.50 0.00"], "landing_from_above": ["Pt 0.45 0.78 0.00", "C -1.17 3.49 0.00", "N 0.02 2.83 -0.01", "C -1.21 4.92 0.00", "C 2.43 -2.76 0.00", "N 2.44 -1.41 0.00", "N 2.44 1.43 0.00", "C 3.61 0.73 0.00", "C 1.20 3.53 -0.01", "C 2.46 2.80 -0.01", "C 1.23 4.95 0.00", "C 3.61 -0.73 0.00", "C 4.88 -1.41 0.00", "C 4.87 1.41 0.00", "C 3.67 3.54 0.00", "C -3.60 0.73 0.00", "C -2.45 -2.76 0.00", "C -1.17 -3.51 0.00", "C -3.61 -0.75 0.00", "N -2.45 -1.42 0.00", "N -2.44 1.41 0.00", "C -3.66 3.52 0.00", "C -2.44 2.76 0.00", "N -0.01 -2.84 0.00", "C 1.16 -3.50 0.00"]}, "run_times": ["relaxation with r²SCAN+rVV10 in our DFT code (2 atoms): 4 s on 8 vCPUs (AMD EPYC).", "starting structures, relaxed by the learned potential PET-MAD-S 1.6 (66 atoms): 56 s on 4 vCPUs (AMD EPYC).", "r²SCAN+rVV10 relaxations in our DFT code, with searches for lower electronic states, 9 runs (66 to 67 atoms): 69 to 549 s each on 16 vCPUs (AMD EPYC).", "a search for resting places and paths, by the learned potential PET-MAD-S 1.6 (67 atoms): 128 s on 8 vCPUs (AMD EPYC).", "single points in our DFT code, with searches for lower electronic states, by r²SCAN+rVV10, rev-vdW-DF2, RPBE, 4 runs (1 to 67 atoms): 229 to 966 s each on 16 vCPUs (AMD EPYC, AMD EPYC 9755).", "HSE06+rVV10 single point in our DFT code, started from r²SCAN+rVV10's, with searches for lower electronic states, 3 runs (1 to 67 atoms): 27 to 45 s each on one H200.", "r²SCAN+rVV10 relaxation of the solid metal in our DFT code (1 atoms): 10 s on 8 vCPUs (AMD EPYC)."]}